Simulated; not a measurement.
{"formula": "Na3Cd2AuO6", "space_group": "C2/m", "property": "electric field gradients and quadrupole couplings", "method": {"name": "r²SCAN", "program": "dft", "known_error": "These runs use's own PAW data, which differ from the ground state's."}, "notes": ["The gradients are for atoms at rest. Vzz is the tensor's principal value of largest size. A coupling is the size of eQVzz/h, for the isotope's tabulated quadrupole moment Q (Stone, IAEA, INDC(NDS)-0833, 2021). A site's number counts its element's sites in the structure's order.", "Spin–orbit coupling is left out, which can move the gradients at and beside Au. In our tests it moved some heavy elements' by next to nothing, and Bi's in Bi₂Se₃ by over half.", "The remaining notes are on the crystal's structure and ground state.", "The gap of an oxide of Zn, Cd, In or tetravalent Sn in r²SCAN is often half the real one."], "caution": "Some of these results are doubtful; see the notes after them.", "structure": {"cell": {"a": 5.71, "b": 9.835, "c": 5.688, "beta": 110.12}, "sites": [["Na", "2a", 0, 0, 0], ["Na", "4g", 0, 0.3359, 0], ["Cd", "4h", 0, 0.1669, 0.5], ["Au", "2d", 0, 0.5, 0.5], ["O", "4i", 0.276, 0, 0.7098], ["O", "8j", 0.2191, 0.3523, 0.7182]], "relaxed_in": "r²SCAN", "starting_structure": "a calculated one from the Alexandria database"}, "values": {"sites": {"Na1": {"Vzz_1e21_V_per_m2": 2.06, "asymmetry": 0.82, "isotope": "23Na", "quadrupole_coupling_size_MHz": 5.18, "highest_NQR_line_MHz": 2.87}, "Na2": {"Vzz_1e21_V_per_m2": -1.22, "asymmetry": 0.07, "isotope": "23Na", "quadrupole_coupling_size_MHz": 3.06, "highest_NQR_line_MHz": 1.53}, "Cd": {"Vzz_1e21_V_per_m2": 7.58, "asymmetry": 0.26}, "Au": {"Vzz_1e21_V_per_m2": -2.58, "asymmetry": 0.06, "Vzz_axis": "towards a neighbouring O", "isotope": "197Au", "quadrupole_coupling_size_MHz": 34.1, "highest_NQR_line_MHz": 17.0}, "O1": {"Vzz_1e21_V_per_m2": 14.7, "asymmetry": 0.17, "isotope": "17O", "quadrupole_coupling_size_MHz": 9.11, "highest_NQR_line_MHz": 2.72}, "O2": {"Vzz_1e21_V_per_m2": 14.8, "asymmetry": 0.11, "isotope": "17O", "quadrupole_coupling_size_MHz": 9.14, "highest_NQR_line_MHz": 2.73}}}, "ground_state": {"method": "r²SCAN", "program": "dft", "energy_above_hull_meV_per_atom": 0, "magnetic_order": "none"}, "notes_on_the_results": {"notes": ["By Löwdin's projections in the DFT code, Au's d orbitals hold 8.58 electrons, and dxy + dx²−y² − (dxz + dyz)/2 − dz² is 0.00, with z along the axis of Vzz. These counts move charge from anions to cations, so they compare only between sites with like neighbours, and to about 0.03 electron. A positive imbalance makes Vzz more positive, but uneven p orbitals, which aren't counted, often outweigh it.", "The gradient at Au is less sure than the known error says. Those of linear gold(I) were 11 to 38% too small, and those of square-planar gold(III) up to 1.9 mm/s off, most of all where the measured one is near zero.", "Where the asymmetry is near 1, Vzz's sign and axis say little."]}, "run_times": {"this_property": ["r²SCAN single point with electric field gradients (12 atoms, 256 k-points): 18 s on 4 vCPUs (Intel Xeon).", "r²SCAN single point (12 atoms, 256 k-points): 24 s on 4 vCPUs (Intel Xeon).", "Together these used 2.8 vCPU-minutes."]}}